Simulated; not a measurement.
{"material": "ZrO2 with Ge on 12.5% of the cation sites, with the dopants filling adjacent cation planes in turn, normal to the polar phase's a axis, stress-free", "series": ["ZrO2 with 4 Ge on cation sites, in a cell of 32 formula units, stress-free: the dopants' arrangement changes", "ZrO2 with 4 X on cation sites, in a cell of 32 formula units, with the dopants filling adjacent cation planes in turn, normal to the polar phase's a axis, stress-free: the element X changes"], "method": "Plane-wave PAW DFT in our DFT code, with static nuclei, in a neutral periodic cell of 32 formula units, Zr28Ge4O64. Structures were searched with the learned potential PET-MAD, which also proposed the steps, and relaxed on r²SCAN+rVV10's forces at the k-point (¼, ¼, ¼). Values in r²SCAN, PBEsol and LDA are each relaxed again in that functional, on its own lattice, and HSE06's are single points on the r²SCAN+rVV10 structures. Energies, gaps and charges are taken on four k-points that include Γ, after a search for lower electronic states, which also tries spin in the main method, and in the others if the gap is narrow. A gap is between the last filled and the first empty level there, a defect's included. The smooth cutoff is centred at 570 eV, or 510 eV in HSE06. The cell's edges are free and its angles held, but for the monoclinic phase's own. The polar phase's long axis is a, its polar and spacer layers alternate along b, and its polar axis is c. Space groups are those of the pure oxides. Each phase was tested for a plateau by relaxing its atoms further, towards 0.001 eV/Å, and then its cell if they moved, and any fall of over 0.5 meV per formula unit was kept. VASP 6.6.1 repeated the r²SCAN+rVV10 points at (¼, ¼, ¼) and 600 eV. Coordinations are Hoppe's effective ones, with their weighted bond lengths. The search for the tetragonal phase leans against forms in which Hf and Zr lose their eighth bond, and of two searches for a sevenfold phase, one that keeps it whole is preferred to one that half collapses. Two cells' levels are lined up by the mean electrostatic potential at their O atoms. There is no vibrational, surface or interface energy.", "known_errors": ["The checks against measurements give mean differences, for r²SCAN+rVV10 unless another method is named. Our marks were set beforehand. A value's is in brackets, and changes between compositions or stresses have to be within 50% of their size, with 80% going the right way.", "The polar phase's lattice constants, against measured ones of HfO2 with Ce, Y or Zr and of ZrO2: 0.6% off on 16 values (mark 1%). This met our marks.", "The HSE06 gap, against a film of Hf0.5Zr0.5O2: 6% too high on 1 value (mark 10%). This met our marks.", "The tetragonal phase's energy over the monoclinic's at 0 K, against the heats of that change in hot HfO2 and ZrO2: 28% too high on 2 values (mark 30%); the change is 98% off. This missed our marks.", "Whether the dopants with which one lab found a high remanent polarisation (Y, La, Sr, Ba, Nd, Sm and Er) favour polar over monoclinic HfO2, at 6.25%, more than those with a low one (Al, Ga, In, Mg, Co and Ni): 42 of 42 pairs go the right way. This met our marks. The order within either group wasn't tested.", "Which way HfO2's phases move with more Y, Sr, Ba, Mg or Ce, against experiment: 5 of 6 go the right way. This met our marks. The wrong one is Mg's.", "Other dopants weren't checked, nor the effects of vacancies or strain.", "VASP's r²SCAN+rVV10 differs by 6% on 23 energies (of 36 meV per formula unit on average).", "In undoped crystals, on 33 energies (of 47 meV per formula unit on average), the differences from the RPA are 6% for r²SCAN+rVV10, 33% for r²SCAN, 13% for PBEsol, 35% for LDA and 50% for HSE06.", "A doped cell's stress-free phases are searched twice, the second time harder. So a lower form may remain.", "Another quasi-random arrangement of the dopants changed 84 energies between phases by 24% on average, and 28 meV per formula unit at most."], "energy_over_the_polar_phase_meV_per_formula_unit": {"monoclinic (P2₁/c)": {"r²SCAN+rVV10": -16.8, "r²SCAN": -30.4, "PBEsol": -33.9, "LDA": -22.1, "HSE06": -42.6, "r²SCAN+rVV10 in VASP": -17.9, "methods_agree_on_the_sign": "yes"}, "antipolar orthorhombic (Pbca)": {"r²SCAN+rVV10": 31.3, "r²SCAN": 35.3, "PBEsol": 28.6, "LDA": 25.4, "HSE06": 38.2, "r²SCAN+rVV10 in VASP": 31.2, "methods_agree_on_the_sign": "yes"}, "tetragonal (P4₂/nmc)": {"r²SCAN+rVV10": 9.0, "r²SCAN": 11.1, "PBEsol": 8.5, "LDA": -1.5, "HSE06": 11.4, "r²SCAN+rVV10 in VASP": 9.8, "methods_agree_on_the_sign": "too close to tell"}}, "lowest_of_these": {"r²SCAN+rVV10": "monoclinic", "r²SCAN": "monoclinic", "PBEsol": "monoclinic", "LDA": "monoclinic", "HSE06": "monoclinic", "r²SCAN+rVV10 in VASP": "monoclinic"}, "phases": {"polar orthorhombic (Pca2₁)": {"search": "PET-MAD relaxed 59 starts, of which 59 kept this phase, and r²SCAN+rVV10 refined 3.", "r²SCAN+rVV10": {"a_b_c_A": [5.242, 5.033, 5.077], "volume_per_cation_site_A3": 33.49, "by_element": {"Ge": {"coordination": 5.1, "bond_A": 1.878, "bader_charge_e": 2.51}, "Zr": {"coordination": 6.6, "bond_A": 2.14, "bader_charge_e": 2.69}, "O": {"coordination": 3.1, "bond_A": 2.092, "bader_charge_e": -1.33}}, "mean_anion_shifts_from_fluorite_A": {"tetragonal_along_a": 0.355, "polar_along_c": 0.208, "antipolar_along_c": 0.307}, "rms_shift_from_the_pure_phase_A": 0.2}, "r²SCAN": {"a_b_c_A": [5.26, 5.044, 5.092]}, "PBEsol": {"a_b_c_A": [5.233, 5.027, 5.068]}, "LDA": {"a_b_c_A": [5.185, 4.992, 5.028]}, "gap_eV": {"r²SCAN+rVV10": 3.95, "r²SCAN": 3.95, "PBEsol": 3.31, "LDA": 3.36, "HSE06": 5.1}}, "monoclinic (P2₁/c)": {"search": "PET-MAD relaxed 51 starts, of which 51 kept this phase, and r²SCAN+rVV10 refined 3.", "r²SCAN+rVV10": {"a_b_c_A": [5.328, 5.125, 5.106], "angles_deg": [90.0, 90.0, 98.2], "volume_per_cation_site_A3": 34.5, "by_element": {"Ge": {"coordination": 5.3, "bond_A": 1.902, "bader_charge_e": 2.51}, "Zr": {"coordination": 6.5, "bond_A": 2.129, "bader_charge_e": 2.68}, "O": {"coordination": 3.1, "bond_A": 2.092, "bader_charge_e": -1.33}}}, "r²SCAN": {"a_b_c_A": [5.341, 5.138, 5.118], "angles_deg": [90.0, 90.0, 98.3]}, "PBEsol": {"a_b_c_A": [5.317, 5.114, 5.109], "angles_deg": [90.0, 90.0, 98.6]}, "LDA": {"a_b_c_A": [5.268, 5.076, 5.076], "angles_deg": [90.0, 90.0, 98.6]}, "gap_eV": {"r²SCAN+rVV10": 3.61, "r²SCAN": 3.6, "PBEsol": 2.95, "LDA": 2.97, "HSE06": 4.72}, "last_filled_and_first_empty_levels'_shifts_from_the_polar_phase_eV": {"HSE06": [0.07, -0.31]}}, "antipolar orthorhombic (Pbca)": {"search": "PET-MAD relaxed 51 starts, of which 51 kept this phase, and r²SCAN+rVV10 refined 4.", "r²SCAN+rVV10": {"a_b_c_A": [5.198, 5.037, 5.076], "volume_per_cation_site_A3": 33.22, "by_element": {"Ge": {"coordination": 4.9, "bond_A": 1.875, "bader_charge_e": 2.5}, "Zr": {"coordination": 6.7, "bond_A": 2.144, "bader_charge_e": 2.69}, "O": {"coordination": 3.1, "bond_A": 2.097, "bader_charge_e": -1.33}}}, "r²SCAN": {"a_b_c_A": [5.209, 5.053, 5.092]}, "PBEsol": {"a_b_c_A": [5.191, 5.026, 5.064]}, "LDA": {"a_b_c_A": [5.153, 4.981, 5.016]}, "gap_eV": {"r²SCAN+rVV10": 3.53, "r²SCAN": 3.56, "PBEsol": 2.89, "LDA": 2.96, "HSE06": 4.67}, "last_filled_and_first_empty_levels'_shifts_from_the_polar_phase_eV": {"HSE06": [0.2, -0.23]}}, "tetragonal (P4₂/nmc)": {"search": "PET-MAD relaxed 59 starts, of which 59 kept this phase, and r²SCAN+rVV10 refined 8.", "r²SCAN+rVV10": {"a_b_c_A": [5.17, 5.076, 5.078], "volume_per_cation_site_A3": 33.32, "by_element": {"Ge": {"coordination": 4.7, "bond_A": 1.849, "bader_charge_e": 2.5}, "Zr": {"coordination": 6.6, "bond_A": 2.145, "bader_charge_e": 2.7}, "O": {"coordination": 3.0, "bond_A": 2.084, "bader_charge_e": -1.33}}, "rms_shift_from_the_pure_phase_A": 0.32, "share_of_Hf_and_Zr_with_eight_bonds_of_those_that_vacancies_allow": 0.79}, "r²SCAN": {"a_b_c_A": [5.192, 5.085, 5.091]}, "PBEsol": {"a_b_c_A": [5.156, 5.068, 5.07]}, "LDA": {"a_b_c_A": [5.097, 5.032, 5.032]}, "gap_eV": {"r²SCAN+rVV10": 4.41, "r²SCAN": 4.42, "PBEsol": 3.77, "LDA": 3.81, "HSE06": 5.55}, "last_filled_and_first_empty_levels'_shifts_from_the_polar_phase_eV": {"HSE06": [-0.08, 0.37]}}, "non-polar orthorhombic (Pbcn)": {"search": "PET-MAD relaxed 51 starts, of which 51 kept this phase, and r²SCAN+rVV10 refined 7.", "not_found": "In r²SCAN+rVV10 it relaxed to a structure nearer to the tetragonal phase. It ended 0.25 Å rms from the pure tetragonal phase, with 1 atom over 0.7 Å from its sites, and 20% of the way to the Pbcn phase. That end lies at +8.5 meV per formula unit from the polar phase."}}, "r²SCAN+rVV10_structure_of_the_polar_phase": {"cell_A": [[10.485, 0.0, 0.0], [0.0, 10.066, 0.0], [0.0, 0.0, 10.155]], "fractional_positions": {"Ge": "0.0219 0.9839 0.0272; 0.0248 0.9708 0.5330; 0.9813 0.2700 0.2734; 0.9648 0.7522 0.7748", "Zr": "0.9872 0.2330 0.7309; 0.0101 0.5083 0.9939; 0.0222 0.5191 0.5078; 0.9815 0.7354 0.2524; 0.2267 0.0174 0.2458; 0.2350 0.0084 0.7525; 0.2593 0.2429 0.9909; 0.2606 0.2436 0.4896; 0.2346 0.5067 0.2461; 0.2386 0.5070 0.7466; 0.2601 0.7460 0.9983; 0.2686 0.7446 0.4972; 0.5137 0.0135 0.9965; 0.5150 0.0111 0.4936; 0.4849 0.2424 0.2442; 0.4852 0.2421 0.7422; 0.5128 0.5069 0.9964; 0.5189 0.5082 0.4972; 0.4837 0.7426 0.2464; 0.4871 0.7435 0.7501; 0.7405 0.0113 0.2403; 0.7331 0.0101 0.7436; 0.7768 0.2359 0.9911; 0.7682 0.2377 0.4854; 0.7364 0.5063 0.2481; 0.7425 0.5016 0.7524; 0.7563 0.7487 0.0054; 0.7675 0.7488 0.5067", "O": "0.1311 0.1176 0.0914; 0.1185 0.1751 0.3397; 0.1278 0.1147 0.6024; 0.1314 0.1681 0.8466; 0.0673 0.3961 0.1783; 0.1866 0.4166 0.4247; 0.0756 0.4005 0.6693; 0.1817 0.4233 0.9321; 0.1296 0.6401 0.1200; 0.1173 0.6511 0.3722; 0.1589 0.6288 0.6128; 0.0984 0.6557 0.8584; 0.0630 0.9017 0.1801; 0.1708 0.9211 0.4363; 0.0619 0.8837 0.6877; 0.1691 0.9187 0.9336; 0.3816 0.1100 0.1218; 0.3626 0.1067 0.3706; 0.3838 0.1067 0.6211; 0.3674 0.1055 0.8719; 0.3192 0.3438 0.1708; 0.4334 0.3402 0.4233; 0.3188 0.3418 0.6682; 0.4284 0.3445 0.9176; 0.3826 0.6097 0.1210; 0.3671 0.6066 0.3721; 0.3982 0.6114 0.6232; 0.3599 0.6127 0.8733; 0.3118 0.8437 0.1784; 0.4322 0.8448 0.4225; 0.3176 0.8429 0.6769; 0.4244 0.8469 0.9251; 0.6369 0.1469 0.1186; 0.6154 0.1413 0.3675; 0.6377 0.1454 0.6173; 0.6145 0.1439 0.8693; 0.5719 0.4086 0.1739; 0.6832 0.4047 0.4192; 0.5723 0.4083 0.6762; 0.6839 0.4077 0.9269; 0.6326 0.6420 0.1256; 0.6172 0.6455 0.3748; 0.6486 0.6369 0.6263; 0.6113 0.6426 0.8765; 0.5685 0.9085 0.1711; 0.6891 0.9145 0.4270; 0.5702 0.9047 0.6669; 0.6774 0.9093 0.9215; 0.8816 0.0741 0.0859; 0.8674 0.1367 0.3351; 0.8929 0.0855 0.5936; 0.8595 0.1225 0.8439; 0.8335 0.3339 0.1732; 0.9363 0.3531 0.4234; 0.8231 0.3438 0.6572; 0.9286 0.3528 0.9051; 0.8825 0.6010 0.1288; 0.8652 0.6123 0.3844; 0.9091 0.6238 0.6416; 0.8606 0.6240 0.8793; 0.8137 0.8325 0.1864; 0.9348 0.8535 0.4381; 0.8202 0.8362 0.6969; 0.9336 0.8525 0.9362"}}, "run_times": ["one phase's search with PET-MAD, and its r²SCAN+rVV10 relaxations in our DFT code, 10 runs (96 atoms): 163 to 734 s each on 8 vCPUs (AMD EPYC, AMD EPYC 9755, Intel Xeon).", "tighter r²SCAN+rVV10 relaxations of the phases in our DFT code, 4 runs (96 atoms): 50 to 172 s each on 8 vCPUs (AMD EPYC, Intel Xeon).", "r²SCAN+rVV10 single points in our DFT code, with a search for lower electronic states and Bader charges (96 atoms): 1,215 s on 8 vCPUs (Intel Xeon).", "the phases, bands and saddle relaxed again in r²SCAN, in our DFT code, with steps from PET-MAD (96 atoms): 1,204 s on 8 vCPUs (Intel Xeon).", "tighter r²SCAN relaxations of the phases in our DFT code (96 atoms): 375 s on 8 vCPUs (Intel Xeon).", "r²SCAN single points in our DFT code, with a search for lower electronic states (96 atoms): 706 s on 8 vCPUs (Intel Xeon).", "the phases, bands and saddle relaxed again in PBEsol, in our DFT code, with steps from PET-MAD (96 atoms): 1,031 s on 8 vCPUs (Intel Xeon).", "tighter PBEsol relaxations of the phases in our DFT code (96 atoms): 261 s on 8 vCPUs (Intel Xeon).", "PBEsol single points in our DFT code, with a search for lower electronic states (96 atoms): 380 s on 8 vCPUs (Intel Xeon).", "the phases, bands and saddle relaxed again in LDA, in our DFT code, with steps from PET-MAD (96 atoms): 1,876 s on 8 vCPUs (Intel Xeon).", "tighter LDA relaxations of the phases in our DFT code (96 atoms): 356 s on 8 vCPUs (Intel Xeon).", "LDA single points in our DFT code, with a search for lower electronic states (96 atoms): 110 s on 8 vCPUs (Intel Xeon).", "HSE06 single points in our DFT code, with a search for lower electronic states (96 atoms): 2,295 s on 16 vCPUs (Intel Xeon)."]}